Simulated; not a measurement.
{"formula": "Y2CuAl2", "space_group": "C2/m", "property": "orbital make-up of the electronic states", "method": {"name": "r²SCAN, with Löwdin's projections of the states", "program": "our DFT code", "known_error": "In our tests on 61 crystals, our DFT code and VASP agreed within 0.05 eV on a centre and 1 point on a share nine times in ten, but another choice of orbitals often changes a share by 10 to 60% of itself, and typically moves a centre by 0.1 eV, or by 0.3 for an early metal's d and 0.7 for a metal's p."}, "notes": ["Our DFT code projects the states on free atoms' orbitals, made orthogonal by Löwdin's method, and our own script averages over energy, so counts and shares are approximate.", "A shell's centre is the mean energy of the middle 80% of its filled states, over all its element's atoms, and its marks are the means around their 10% and 90% points. Its count includes its share of the bonds, so a formally empty shell has one too.", "Energies are from the Fermi level, and states are counted down to −12 eV, or −17 for Y 4d and Al 3p. A shell may have gaps between its marks, so its centre is a mean and needn't be a level. Weight in a distant band can pull a mark far out, and the centre too.", "Densities of states are of both spins, and are converged to about 5%, except beside narrow peaks and in dips. Those at the Fermi level are averaged over about 0.1 eV, so beside a steep edge they take in its tail.", "The rest of the states lies in shells that aren't named, such as most elements' outer s, or in no orbital, as between the atoms. Most metals' empty p shells aren't projected on, so their neighbours' counts and shares take in part of that weight.", "The d shell of Y is wide enough to take in part of the neighbours' states, so its weight in the filled states and at the Fermi level can be too high."], "values": {"filled_shells": {"Y 4d": {"electrons_per_atom": 2.0, "centre_eV": -1.7, "lower_mark_eV": -4.9, "upper_mark_eV": -0.2}, "Cu 3d": {"electrons_per_atom": 9.7, "centre_eV": -3.24, "lower_mark_eV": -3.7, "upper_mark_eV": -2.6}, "Al 3p": {"electrons_per_atom": 2.5, "centre_eV": -1.91, "lower_mark_eV": -4.9, "upper_mark_eV": -0.3}}, "states_at_the_fermi_level_per_eV_per_atom": 0.55, "mean_states_per_eV_per_atom_in_ranges_from_the_fermi_level": {"−1.5 to 0 eV": 0.75, "−0.3 to 0 eV": 0.74, "0 to 0.3 eV": 0.62, "0 to 1.5 eV": 0.58}, "shares_at_the_fermi_level_percent": {"Y 4d": 57, "Al 3p": 29, "Cu 3d": 4, "the rest": 10}, "states_at_the_fermi_level_per_eV_per_atom_of_its_element": {"Y 4d": 0.78, "Cu 3d": 0.1, "Al 3p": 0.4}}, "structure": {"cell": {"a": 10.565, "b": 4.399, "c": 10.593, "beta": 118.19}, "sites": [["Y", "4i", 0.008, 0, 0.3309], ["Y", "4i", 0.1886, 0, 0.1079], ["Cu", "4i", 0.2734, 0, 0.6515], ["Al", "4i", 0.3484, 0, 0.442], ["Al", "4i", 0.4892, 0, 0.1203]], "relaxed_in": "r²SCAN", "starting_structure": "a calculated one from the Alexandria database"}, "ground_state": {"method": "r²SCAN", "program": "our DFT code", "energy_above_hull_meV_per_atom": 32, "magnetic_order": "none"}, "notes_on_the_results": {"notes": ["Within 1.5 eV of the Fermi level the density of states, per eV and atom and averaged over about 0.1 eV, is highest (0.98) at +0.35 eV. It stays above half of that from −1.53 to +0.62 eV, which reaches beyond those 1.5 eV. Within 1.5 eV of the Fermi level it is lowest (0.36) at +0.85 eV."]}, "run_times": {"this_property": ["Our DFT code, r²SCAN single point with density of states (10 atoms, 9×9×9 k-mesh, 17×17×17 k-mesh for the density of states): 77 s on 16 vCPUs (AMD EPYC)."]}}